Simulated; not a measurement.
{"formula": "CeCoGeH", "space_group": "P4/nmm", "property": "shifts of the vibrations at Γ with pressure", "method": {"name": "harmonic modes at Γ, from force constants by displacements in r²SCAN, in cells with 2% less and more volume, with the shape and atoms relaxed, in the same magnetic order", "program": "The DFT code, with our own scripts for the modes and their slopes", "known_error": "In our only test on a metal, Sb, the slope was nearly twice the measured one, while in 14 insulators without moments, half of 62 measured slopes, all under 10 cm⁻¹ per GPa, were met within 0.4."}, "notes": ["A Grüneisen parameter is −d ln ν/d ln V, and a slope is that times the frequency over the bulk modulus, both at zero pressure and 0 K.", "In our tests, two codes' Grüneisen parameters differed by up to 0.15 for lines above 170 cm⁻¹, and mostly by up to 0.4 for those from 90 to 150, and none under 90 was compared. For a line near 90 cm⁻¹ that pressure softens fast, they were −5.9 and −4.4.", "In our tests on 20 non-magnetic metals in r²SCAN, 1.5 times the k-points along each axis changed the highest line's Grüneisen parameter by 3% or less in 18, and by 10 and 14% in the other two.", "The magnetic order lowers the symmetry, and so splits some lines. Their means are given.", "The k-points can move a metal's low modes far: in our tests a denser mesh raised one by half in one metal, and made a large imaginary one real in another.", "The remaining notes are on the crystal's structure and ground state.", "r²SCAN leaves the 4f electron of trivalent Ce at the Fermi level, which can make an insulator a metal. A partly filled 4f shell has several states in r²SCAN, and a calculation can end in one that is up to 0.1 eV per atom above the lowest.", "r²SCAN can give a metal moments that are too large, or that the real one lacks, and can choose the wrong order.", "r²SCAN puts the magnetic metals Cr, Fe and Co too low in energy beside many of their compounds, so this crystal's energy above the hull may be too high."], "caution": "Some of these results are doubtful; see the notes after them.", "structure": {"origin_choice": 2, "cell": {"a": 4.034, "c": 7.552}, "sites": [["Ce", "2c", 0.25, 0.25, 0.3263], ["Co", "2a", 0.75, 0.25, 0], ["Ge", "2c", 0.25, 0.25, 0.8325], ["H", "2b", 0.75, 0.25, 0.5]], "relaxed_in": "r²SCAN", "starting_structure": "a measured one from the Crystallography Open Database"}, "values": {"highest_mode_slope_cm-1_per_GPa": 13.2, "highest_mode_gruneisen_parameter": 0.98, "least_gruneisen_parameter_of_modes_from_50_cm-1": 0.68, "modes": [{"frequency_cm-1": 106, "symmetry": "Eg", "allowed_in": "Raman", "gruneisen_parameter": 1.0, "slope_cm-1_per_GPa": 1.6, "kinetic_energy_and_motion": "Ce 85%"}, {"frequency_cm-1": 112, "symmetry": "A2u", "allowed_in": "infrared", "gruneisen_parameter": 1.7, "slope_cm-1_per_GPa": 2.8, "kinetic_energy_and_motion": "Ce 48%, Ge 31%, Co 21%"}, {"frequency_cm-1": 130, "symmetry": "A1g", "allowed_in": "Raman", "gruneisen_parameter": 1.4, "slope_cm-1_per_GPa": 2.8, "kinetic_energy_and_motion": "Ce 99%"}, {"frequency_cm-1": 131, "symmetry": "Eu", "allowed_in": "infrared", "gruneisen_parameter": 1.9, "slope_cm-1_per_GPa": 3.8, "kinetic_energy_and_motion": "Ce 47%, Co 35%, Ge 18%"}, {"frequency_cm-1": 159, "symmetry": "Eg", "allowed_in": "Raman", "gruneisen_parameter": 1.5, "slope_cm-1_per_GPa": 3.7, "kinetic_energy_and_motion": "Ge 51%, Co 34%"}, {"frequency_cm-1": 189, "symmetry": "A1g", "allowed_in": "Raman", "gruneisen_parameter": 0.68, "slope_cm-1_per_GPa": 1.9, "kinetic_energy_and_motion": "Ge 99%; stretches Co–Ge"}, {"frequency_cm-1": 203, "symmetry": "B1g", "allowed_in": "Raman", "gruneisen_parameter": 1.04, "slope_cm-1_per_GPa": 3.2, "kinetic_energy_and_motion": "Co 100%; stretches Co–Ge"}, {"frequency_cm-1": 241, "symmetry": "A2u", "allowed_in": "infrared", "gruneisen_parameter": 0.77, "slope_cm-1_per_GPa": 2.8, "kinetic_energy_and_motion": "Co 58%, Ge 42%; stretches Co–Ge"}, {"frequency_cm-1": 249, "symmetry": "Eu", "allowed_in": "infrared", "gruneisen_parameter": 0.71, "slope_cm-1_per_GPa": 2.6, "kinetic_energy_and_motion": "Ge 56%, Co 43%; stretches Co–Ge"}, {"frequency_cm-1": 257, "symmetry": "Eg", "allowed_in": "Raman", "gruneisen_parameter": 1.16, "slope_cm-1_per_GPa": 4.5, "kinetic_energy_and_motion": "Co 63%, Ge 37%; stretches Co–Ge"}, {"frequency_cm-1": 832, "symmetry": "B1g", "allowed_in": "Raman", "gruneisen_parameter": 0.95, "slope_cm-1_per_GPa": 11.9, "kinetic_energy_and_motion": "H 100%; stretches Ce–H"}, {"frequency_cm-1": 854, "symmetry": "A2u", "allowed_in": "infrared", "gruneisen_parameter": 0.98, "slope_cm-1_per_GPa": 12.6, "kinetic_energy_and_motion": "H 100%; stretches Ce–H"}, {"frequency_cm-1": 892, "symmetry": "Eu", "allowed_in": "infrared", "gruneisen_parameter": 1.37, "slope_cm-1_per_GPa": 18.4, "kinetic_energy_and_motion": "H 99%; stretches Ce–H"}, {"frequency_cm-1": 893, "symmetry": "Eg", "allowed_in": "Raman", "gruneisen_parameter": 0.98, "slope_cm-1_per_GPa": 13.2, "kinetic_energy_and_motion": "H 100%; stretches Ce–H"}], "bulk_modulus_GPa": 66, "percent_change_of_axes_for_1_percent_of_volume": {"a": 0.21, "c": 0.58}}, "ground_state": {"method": "r²SCAN", "program": "dft", "energy_above_hull_meV_per_atom": 2, "magnetic_order": "ferrimagnetic", "kind_of_order_is_decided_in_this_method": false}, "notes_on_the_results": {"notes": ["If it's really a metal, free electrons largely hide the infrared lines.", "Its harmonic spectrum, by frozen waves, isn't settled, since shifts of the atoms by about 0.003 Å changed the energy or the moments by more than harmonic forces allow. So its stability isn't known, and the same may have spoilt the numbers here.", "The remaining notes are on the crystal's structure and ground state.", "The magnetic order is undecided, since the lowest states are too close to rank with confidence.", "In its magnetic order, a distortion shifts atoms by up to 0.01 Å, which is averaged out in the structure that is given."]}, "run_times": {"this_property": ["r²SCAN relaxation in a fixed cell, 6 runs (8 atoms, 720 k-points, spin-polarised): from 4.9 min (5 steps) to 16 min (6 steps) on 16 vCPUs (AMD EPYC), summing to 52 min.", "r²SCAN relaxation in a fixed cell, with its SCF unconverged, 2 runs (8 atoms, 720 k-points, spin-polarised): 3.0 to 3.3 min each on 16 vCPUs (AMD EPYC).", "r²SCAN finite-difference Γ-point phonons with their ground state, 3 runs (8 atoms, 720 k-points, spin-polarised): 19 to 32 min each on 16 vCPUs, summing to 81 min.", "r²SCAN finite-difference Γ-point phonons with their ground state, with its SCF unconverged (8 atoms, 720 k-points, spin-polarised): 3.3 min on 16 vCPUs (Intel Xeon).", "Together these used 38 vCPU-hours."]}}